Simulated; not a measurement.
{"formula": "BiO(IO3)", "space_group": "Pca2_1", "property": "relaxed structure and ground state", "method": {"name": "r²SCAN+D3", "program": "dft", "in_general": "The crystal is relaxed with density functional theory in a plane-wave PAW code, using r²SCAN+D3, with spin. That is r²SCAN, a meta-GGA functional, with the D3(BJ) correction for dispersion forces. DFT starts from a learned potential's guess (PET-MAD or PET-OMat) where that lies near the starting structure, and from the starting structure too where the guess goes far. A few collinear magnetic orders are tried wherever a moment survives, and the relaxation keeps the starting symmetry unless such an order lowers it. All this is at 0 K, for perfectly ordered crystals, without zero-point energy, spin–orbit coupling or a Hubbard U. D3 adds an attraction between pairs of atoms, whose strength goes by their elements and their numbers of neighbours. It is used with Becke–Johnson damping and without its three-body term. D4 has one, but its pair terms differ too, since they depend on charges and have other fitted numbers. In the binding between layers, chains or molecules, that difference outweighed the triples in about half of 38 crystals that we compared. For some elements the pairs' strength can change abruptly with the number of neighbours, which put steps of up to 75 meV per atom in the energies of their measured crystals as we scaled the cells. Such steps turned up with Cr, Mn, Fe, Co, Ni, Ge, Mo, Tc, Ru, Pd, In, Sn, W, Re, Tl and Pb, though seldom with some of them.", "caveats": ["Spin–orbit coupling, which is left out, may narrow this gap. In our tests on 266 insulators with bismuth, pooled over methods from PBE and r²SCAN to hybrids and G₀W₀, it took 0.45 eV off the gap in the median, and up to 1.7."]}, "structure": {"cell": {"a": 5.63, "b": 11.047, "c": 5.711}, "sites": [["Bi", "4a", 0.0174, 0.1099, 0], ["I", "4a", 0.0022, 0.3675, 0.476], ["O", "4a", 0.1196, 0.2195, 0.3833], ["O", "4a", 0.1533, 0.7025, 0.2234], ["O", "4a", 0.239, 0.0014, 0.7347], ["O", "4a", 0.2439, 0.4318, 0.1325]], "relaxed_in": "r²SCAN+D3", "starting_structure": "a measured one from the Crystallography Open Database", "before_relaxation": {"space_group": "Pca2_1", "cell": {"a": 5.658, "b": 11.039, "c": 5.748}, "sites": [["Bi", "4a", 0.0209, 0.1104, 0], ["I", "4a", 0.0023, 0.3671, 0.4755], ["O", "4a", 0.1206, 0.2196, 0.3801], ["O", "4a", 0.152, 0.7021, 0.2179], ["O", "4a", 0.2336, 0.0032, 0.7279], ["O", "4a", 0.2474, 0.4328, 0.1276]]}}, "values": {"volume_Å3_per_atom": 14.8, "density_g_per_cm3": 7.48, "formation_energy_eV_per_atom": -0.833, "band_gap_eV": 2.84, "least_direct_gap_eV": 3.09, "magnetic_order": "none"}, "measured": ["Measured at an unlisted temperature: a = 5.658 Å, b = 11.039 Å and c = 5.748 Å (Nguyen et al., Journal of the American Chemical Society, 2011; COD 4106584). The relaxed volume is 1.1% smaller. In the measured cell, the relaxed fractional coordinates put every atom within 0.05 Å of its measured place."], "notes_on_the_results": {"notes": ["Relaxed BiO(IO₃): space group Pca2_1, 24 atoms in the primitive cell, 14.80 Å³ per atom, 7.48 g/cm³", "Neighbours: Bi has 7 O at 2.26 to 2.78 Å [1 more O at 3.18 Å]. I has 5 O (3 at 1.83 to 1.84 and 2 at 2.49 to 2.56 Å) [IO₃ trigonal pyramid]. O1 has 1 I at 1.84 Å and 2 Bi at 2.47 and 2.57 Å. O2 has 1 I at 1.83 Å and 1 Bi at 2.78 Å (I–O–Bi 126°). O3 has 4 Bi at 2.26 to 2.50 Å. O4 has 2 I at 1.83 and 2.49 Å (135° apart). The shortest Bi–Bi distance is 3.72 Å.", "The strongest bonds, judged by their lengths, form layers, and the shortest contact between those is I–O at 2.76 Å.", "Formation energy: −0.833 eV per atom, from rhombohedral Bi (space group R-3m), solid I₂ (space group Cmce) and O₂ molecules.", "Magnetism: no moments survive from a start with parallel spins.", "Band gap (r²SCAN+D3): 2.84 eV, indirect, from a point near k = (0.42, 0.5, 0) to the zone-boundary point k = (0, 0.5, 0). The least direct gap is 3.09 eV, at a point near k = (0.06, 0.5, 0). Spin–orbit coupling, which is left out, may narrow this gap. In our tests on 266 insulators with bismuth, pooled over methods from PBE and r²SCAN to hybrids and G₀W₀, it took 0.45 eV off the gap in the median, and up to 1.7. Here k is in the reciprocal axes of the conventional cell."]}, "run_times": {"this_calculation": ["r²SCAN+D3 single point (24 atoms, 24 k-points, spin-polarised): 30 s on 4 vCPUs (AMD EPYC).", "r²SCAN+D3 relaxation, 2 runs (24 atoms): 19 s (120 k-points, 2 steps) and 30 s (24 k-points, 10 steps) on 16 vCPUs (Intel Xeon).", "r²SCAN+D3 single point with band energies, 3 runs (24 atoms, 24 k-points): from 19 s (bands at 58 k-points) to 22 s (bands at 56 k-points) on 16 vCPUs, summing to 60 s.", "s-dftd3, D3 dispersion energies at several volumes (24 atoms): 1 s on 4 vCPUs (AMD EPYC).", "Together these used 31 vCPU-minutes."]}}